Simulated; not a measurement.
{"formula": "C16H13NO2S", "space_group": "Cc", "property": "spin–orbit splittings at the band edges", "method": {"name": "r²SCAN with spin–orbit coupling", "program": "dft", "known_error": "In our tests on 11 semiconductors with no atom heavier than tellurium, r²SCAN's split-off energies were typically 5% under the measured ones (in Carrier and Wei, arXiv:cond-mat/0403409), while its gaps are usually too narrow, and its spin splittings have had only one test against measurement (Sakano et al., arXiv:1205.3005)."}, "notes": ["The bands, and so the gap, were made self-consistent with spin–orbit coupling, with no atom moved.", "Coordinates of k are in the reciprocal axes of the conventional cell.", "The remaining notes are on the crystal's structure and ground state.", "In a crystal of molecules, the gap in r²SCAN+rVV10 was typically 35 to 45% narrower than by G₀W₀ in our tests."], "structure": {"cell": {"a": 10.776, "b": 13.148, "c": 8.962, "beta": 95.71}, "sites": [["C", "4a", 0, 0.0189, 0], ["C", "4a", 0.059, 0.3112, 0.33], ["C", "4a", 0.0959, 0.1773, 0.5214], ["C", "4a", 0.1044, 0.2798, 0.4764], ["C", "4a", 0.1431, 0.1493, 0.6657], ["C", "4a", 0.1605, 0.353, 0.576], ["C", "4a", 0.1709, 0.4611, 0.5268], ["C", "4a", 0.2008, 0.2209, 0.7656], ["C", "4a", 0.2077, 0.3223, 0.7182], ["C", "4a", 0.2553, 0.1908, 0.9162], ["C", "4a", 0.2665, 0.2635, 0.0327], ["C", "4a", 0.2992, 0.0918, 0.9448], ["C", "4a", 0.3218, 0.2331, 0.1697], ["C", "4a", 0.354, 0.0614, 0.0858], ["C", "4a", 0.3645, 0.1345, 0.1966], ["C", "4a", 0.4065, 0.2239, 0.4084], ["H", "4a", 0.0866, 0.0543, 0.0468], ["H", "4a", 0.0802, 0.4925, 0.4849], ["H", "4a", 0.2098, 0.4917, 0.1199], ["H", "4a", 0.1357, 0.0712, 0.7018], ["H", "4a", 0.23, 0.3396, 0.0163], ["H", "4a", 0.255, 0.378, 0.7925], ["H", "4a", 0.2305, 0.4663, 0.4351], ["H", "4a", 0.294, 0.0367, 0.8549], ["H", "4a", 0.3539, 0.2192, 0.5059], ["H", "4a", 0.3894, 0.015, 0.6058], ["H", "4a", 0.4418, 0.5008, 0.5885], ["H", "4a", 0.4495, 0.4286, 0.422], ["H", "4a", 0.5009, 0.2524, 0.4388], ["O", "4a", 0.3426, 0.2896, 0.2976], ["O", "4a", 0.4136, 0.125, 0.3418], ["N", "4a", 0.0249, 0.3406, 0.211], ["S", "4a", 0.0273, 0.0912, 0.3888]], "relaxed_in": "r²SCAN+rVV10", "starting_structure": "a measured one from the Crystallography Open Database"}, "values": {"r²SCAN_gap_without_the_coupling_eV": 2.4, "r²SCAN_gap_with_the_coupling_eV": 2.4, "valence_top_at": "zone-boundary point k = (0, 1, 0)", "conduction_bottom_at": "near k = (0.67, 0, −0.54)", "valence_spin_splitting_meV": 0, "valence_spin_splitting_coefficient_α_eV_Å": "under 0.05", "conduction_spin_splitting_meV": 0}, "ground_state": {"method": "r²SCAN+rVV10", "program": "dft", "energy_above_hull_meV_per_atom": 233, "magnetic_order": "none"}, "notes_on_the_results": {"notes": ["Without the coupling, neither edge is a threefold level that lies clear of the other bands, so no split-off energy is given.", "Spins at the valence edge: the band's two branches lie within 1 meV of each other. Near the zone-boundary point k = (0, 1, 0) they have no splitting that is linear in k, or one with a coefficient under 0.05 eV Å.", "Spins at the conduction edge: the band's two branches lie within 1 meV of each other. The edge is a valley away from the k-points at which time reversal makes them meet, so it has no linear coefficient.", "The remaining notes are on the crystal's structure and ground state.", "Its volume ends 7% smaller than in the measured structure from which it began. The calculation leaves out thermal and zero-point expansion."]}, "run_times": {"this_property": ["r²SCAN single point, 2 runs (66 atoms): 11 s (16 k-points) and 40 s (75 k-points) on 16 vCPUs (Intel Xeon).", "r²SCAN single point with band energies, 3 runs (66 atoms, 16 k-points): from 34 s (bands at 15 k-points) to 51 s (bands at 42 k-points) on 16 vCPUs, summing to 2.2 min.", "r²SCAN+SOC single point with band energies (66 atoms, 16 k-points, with a search for the band edges over many further k-points): 4.0 min on 16 vCPUs (Intel Xeon).", "Together these used 1.9 vCPU-hours."]}}